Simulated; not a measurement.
{"formula": "Ba2SrPd", "space_group": "Immm", "property": "plasma frequency and Fermi velocity", "method": {"name": "r²SCAN+rVV10", "program": "The DFT code and BoltzTraP2 26.3.1", "known_error": "In our tests on 28 metals, its plasma frequencies missed the measured ones by 13% in the median and were mostly too high, most of all in the magnets Fe and FeSn, at 1.7 and 2.6 times the measured."}, "notes": ["BoltzTraP2 interpolated the bands from 3480 irreducible k-points. The sums over the Fermi surface are at 300 K, without spin–orbit coupling. The plasma frequency is Drude's, unscreened. All electrons are taken to have one mean free path λ, which isn't calculated. Correlations that make electrons heavier are left out."], "caution": "The crystal's structure or ground state is in some doubt; see the notes after the results.", "structure": {"cell": {"a": 4.581, "b": 6.122, "c": 13.528}, "sites": [["Ba", "4i", 0, 0, 0.3433], ["Sr", "2a", 0, 0, 0], ["Pd", "2d", 0.5, 0, 0.5]], "relaxed_in": "r²SCAN+rVV10", "starting_structure": "a calculated one from the Alexandria database"}, "values": {"plasma_frequency_eV": 1.82, "rms_fermi_velocity_1e5_m_per_s": 3.55, "resistivity_times_mean_free_path_1e-16_ohm_m2": 56.0, "lowest_plasma_frequency_eV": 1.77, "highest_plasma_frequency_eV": 1.85, "resistivity_times_mean_free_path_along_best_axis_1e-16_ohm_m2": 52.9, "resistivity_times_mean_free_path_along_worst_axis_1e-16_ohm_m2": 57.8}, "ground_state": {"method": "r²SCAN+rVV10", "program": "dft", "energy_above_hull_meV_per_atom": 0, "magnetic_order": "none"}, "notes_on_the_results": {"notes": ["The plasma frequency is 1.85 eV along a, 1.83 along b and 1.77 along c, with a root mean square of 1.82. On their own k-mesh, these sums have 0.48 states per eV and atom at the Fermi level.", "The resistivity times λ is 52.9 × 10⁻¹⁶ Ω m² along b, 57.7 along a and 57.8 along c, with a harmonic mean of 56.0.", "The remaining notes are on the crystal's structure and ground state.", "Learned potentials relaxed some other structures of this formula and put them higher, and DFT didn't calculate them, so one may still be lower."]}, "run_times": {"this_property": ["r²SCAN+rVV10 single point with band energies (4 atoms, 240 k-points, bands at 77 k-points): 15 s on 4 vCPUs (AMD EPYC).", "r²SCAN+rVV10 single point with band energies, 9 runs (4 atoms, 240 k-points): from 10 s (bands at 192 k-points) to 26 s (bands at 1,740 k-points) on 16 vCPUs (AMD EPYC), summing to 2.2 min.", "BoltzTraP2, band interpolation and Boltzmann transport, 4 runs (4 atoms): from 3 s (3 bands, 77 irreducible k-points) to 9 s (4 bands, 1,268 irreducible k-points) on 4 vCPUs (AMD EPYC), summing to 18 s.", "BoltzTraP2, band interpolation and Boltzmann transport (4 atoms, 4 bands, 3,480 irreducible k-points): 39 s on 32 vCPUs (AMD EPYC).", "Together these used 58 vCPU-minutes."]}}